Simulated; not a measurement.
{"formula": "Na2Zn2O3", "space_group": "P2_1/c", "property": "band gap under pressure", "method": {"name": "r²SCAN, from cells of slightly less and more volume with the shape and atoms relaxed, at 0 K", "program": "dft", "known_error": "In our tests of r²SCAN on nine mostly stiff crystals without moments, the gap's dE/d ln V was on average 1.0 eV from the measured one and its dE/dP 7 meV per GPa, though a soft crystal's error per GPa can be many times that."}, "notes": ["The remaining notes are on the crystal's structure and ground state.", "A real form can lie above another if it is made at high pressure or temperature. DFT can also misrank two forms, as r²SCAN puts rutile above anatase, and hcp Co above bcc.", "The gap of an oxide of Zn, Cd, In or tetravalent Sn in r²SCAN is often half the real one."], "values": {"gap_slope_with_pressure_meV_per_GPa": 24.0, "gap_slope_with_log_volume_eV": -1.95, "least_direct_gap_slope_with_log_volume_eV": -1.95, "hydrostatic_bulk_modulus_GPa": 81.1}, "structure": {"cell": {"a": 5.782, "b": 5.88, "c": 5.925, "beta": 118.13}, "sites": [["Na", "4e", 0.1383, 0.1565, 0.4037], ["Zn", "4e", 0.3406, 0.6233, 0.5786], ["O", "2a", 0, 0, 0], ["O", "4e", 0.3586, 0.5886, 0.2453]], "relaxed_in": "r²SCAN", "starting_structure": "a calculated one from the Materials Project"}, "ground_state": {"method": "r²SCAN", "program": "dft", "energy_above_hull_meV_per_atom": 6, "band_gap_eV": 1.57, "magnetic_order": "none"}, "notes_on_the_results": {"notes": ["With 2% less and more volume (steps of 0.02 in ln V), and the shape and atoms relaxed, the pressure changes by +1.68 and −1.56 GPa, which is a bulk modulus of 81.1 GPa. Each 1% of volume changes a by 0.34%, b by 0.37% and c by 0.36%, and the angles too.", "The r²SCAN gap changes by +39 meV when squeezed and by −38 meV when stretched, so dE/d ln V is −1.95 eV and dE/dP is 24.0 meV per GPa.", "The gap stays direct, so the least direct gap has nearly the same slope.", "The remaining notes are on the crystal's structure and ground state.", "The crystal lies 6 meV per atom above another structure of this formula, one from the Materials Project in space group P4_32_12."]}, "run_times": {"this_property": ["r²SCAN relaxation in a fixed cell, 7 runs (14 atoms, 252 k-points): from 9 s (1 step) to 19 s (4 steps) on 16 vCPUs (AMD EPYC), summing to 1.8 min.", "r²SCAN single point with band energies, 3 runs (14 atoms, 60 k-points, bands at 95 k-points): 6 to 7 s each on 16 vCPUs (AMD EPYC), summing to 20 s.", "Together these used 33 vCPU-minutes."]}}